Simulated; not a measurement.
{"formula": "Al2SiO4(OH)2", "space_group": "Pnma", "property": "the elastic constants, and the bulk, shear and Young's moduli", "method": {"name": "small strains, starting from the crystal as relaxed in LAK", "program": "VASP 6.6.1", "run_in": "LAK", "as_run": ["VASP strained the relaxed crystal, in LAK."], "in_general": "The cell is strained slightly along each independent direction, its atoms are relaxed, and the elastic constants are read from the stresses, in the ground state's own method and magnetic order. The moduli are Hill's means for a dense polycrystal at 0 K. They say how a perfect crystal gives at first, and nothing of when it yields or breaks. Our DFT code, VASP or ABINIT gives the forces and stresses, and our own scripts fit the constants to them. Outside our DFT code they also relax the atoms, and they correct VASP's stress for its cutoff.", "caveats": ["The real crystal has each H in one of two places at random. This is an ordered model of it."]}, "notes": ["VASP strained the relaxed crystal, in LAK."], "structure": {"cell": {"a": 8.973, "b": 8.558, "c": 4.686}, "sites": [["Al", "8d", 0.1298, 0.0809, 0.0955], ["H", "8d", 0.2231, 0.1352, 0.5497], ["Si", "4c", 0.4392, 0.25, 0.8978], ["O", "4c", 0.0304, 0.25, 0.2978], ["O", "4c", 0.2551, 0.25, 0.934], ["O", "8d", 0.0082, 0.5959, 0.2111], ["O", "8d", 0.2483, 0.5615, 0.9061]], "relaxed_in": "LAK", "starting_structure": "a calculated one from the Open Quantum Materials Database"}, "values": {"bulk_modulus_in_GPa": 168, "shear_modulus_in_GPa": 114, "Young's_modulus_in_GPa": 279}, "notes_on_the_results": {"notes": ["Elastic constants in GPa (atoms relaxed under strains of about 1%, x along a and y in the plane of a and b): C₁₁ = 364, C₁₂ = 86.8, C₁₃ = 125, C₂₂ = 292, C₂₃ = 74.7, C₃₃ = 296, C₄₄ = 119, C₅₅ = 131, C₆₆ = 104.", "A polycrystal, by Hill's mean: bulk modulus 168 GPa, shear modulus 114 GPa, Young's modulus 279 GPa, Poisson's ratio 0.22."]}, "run_times": {"this_calculation": ["The learned potential PET-OMat, finite-difference Hessian to precondition DFT's relaxation, 7 runs (44 atoms): 14 to 31 s each on 4 vCPUs (AMD EPYC), summing to 2.8 min.", "VASP, LAK relaxation in a fixed cell for the elastic constants, 7 runs (44 atoms, 54 k-points): from 12 min (4 steps) to 42 min (14 steps) on 16 vCPUs (AMD EPYC), summing to 3.4 h.", "Together these used 54 vCPU-hours."]}}